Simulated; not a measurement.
{"formula": "TaNbMnB4", "space_group": "Imm2", "property": "magnetic moments under pressure", "method": {"name": "r²SCAN, from cells of slightly less and more volume with the shape and atoms relaxed, at 0 K", "program": "dft", "known_error": "In our tests of r²SCAN on three strongly magnetic metals, the net moment's fall with pressure was within 12% of the measured one in two of them, but three times too small in YFe₂, and in 29 crystals whose d ln m/d ln V was 1 or more, another meta-GGA found no magnetic order in half, and typically differed by a factor of two in the rest."}, "notes": ["The values leave out spin–orbit coupling.", "The remaining notes are on the crystal's structure and ground state.", "r²SCAN can give a metal moments that are too large, or that the real one lacks, and can choose the wrong order."], "structure": {"cell": {"a": 3.063, "b": 3.236, "c": 13.722}, "sites": [["Ta", "2a", 0, 0, 0], ["Nb", "2b", 0, 0.5, 0.3081], ["Mn", "2a", 0, 0, 0.6287], ["B", "2a", 0, 0, 0.172], ["B", "2a", 0, 0, 0.4443], ["B", "2b", 0, 0.5, 0.7397], ["B", "2b", 0, 0.5, 0.8744]], "relaxed_in": "r²SCAN", "starting_structure": "a calculated one from the Open Quantum Materials Database"}, "values": {"log_moment_slope_with_log_volume": 1.69, "hydrostatic_bulk_modulus_GPa": 263}, "ground_state": {"method": "r²SCAN", "program": "dft", "energy_above_hull_meV_per_atom": 24, "magnetic_order": "ferromagnetic"}, "notes_on_the_results": {"notes": ["With 2% less and more volume (steps of 0.02 in ln V), and the shape and atoms relaxed, in the same magnetic order, the pressure changes by +5.49 and −5.04 GPa, which is a bulk modulus of 263 GPa. Each 1% of volume changes a by 0.28%, b by 0.38% and c by 0.33%.", "The integral of the spin density's size, which is 0.47 μB per atom, changes by −3.39% when squeezed and by +3.37% when stretched, so d ln m/d ln V is 1.69. The net moment changes by −0.057 and +0.055 μB per formula unit."]}, "run_times": {"this_property": ["r²SCAN relaxation in a fixed cell, 6 runs (7 atoms, 1,280 k-points, spin-polarised): from 16 s (1 step) to 31 s (4 steps) on 16 vCPUs (AMD EPYC), summing to 2.4 min."]}}